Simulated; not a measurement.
{"film": "amorphous In–Hf–Zn oxide (In:Hf:Zn = 3:1:2)", "defect": "a proton", "series": "Protons in whole cells of amorphous oxides, from film to film", "method": "Plane-wave PAW DFT in our DFT code, at the one k-point (¼, ¼, ¼) and at the film's own fixed lattice. r²SCAN found the structures, with the middle of a smooth cutoff at 330 eV in the searches and then at 540 eV. HSE06, DD-PBE0 and HISS are single points at those structures, at 510 eV. DD-PBE0 has 1/ε∞ = 0.251 of exact exchange, by the film's calculated ε∞, and HISS is a double range-separated hybrid. An even number of electrons was relaxed without spin, and then tested for a lower magnetic state in r²SCAN, but not in the hybrids. \"HSE06, relaxed\" has each structure converged again in HSE06. The search alone was at the k-point (½, ½, ½). A site is named by the metals about its O in the perfect film. The proton was relaxed from three starts on every O, and from more on the lower ones, with no anneal of the film. The hydride was relaxed in holes throughout the cell, and again about the lowest. A minimum or a hop wasn't kept if its atoms that move over 0.5 Å are 20 or more, and form a chain across the cell, and so join their own images. A glass can relax for good when it's disturbed. So at low or limiting minima the defect was undone and the film relaxed, and any gain of over 0.05 eV was added back there, and at each minimum that is nearer to that film than to the first. That test can miss a gain, so a low site may still owe some of its depth to one. It can also find a gain that a form hadn't taken, which puts that form too high. At −1, H was also searched throughout the cell as a hydroxyl beside two electrons that metals trap, mostly by drawing two metals together as the O between them made way, or by making room for a lone pair on any Sn, Sb or Ge. That search was at (¼, ¼, ¼), and passed over any form whose undoing left the glass itself lower. Each such form has its own correction for images. It had no hops, so how fast it arises is unknown. The table's energies are r²SCAN single points at 540 eV on the search's structures. An O's lowest minimum may also be one that the search for hops came upon, and the low sites were searched hardest. The cell's lowest were relaxed again at 540 eV. A formation energy has the Fermi level at the same method's conduction edge, with the atoms at rest, counts O from ½O₂ and H from ½H₂, and has Kumagai and Oba's correction for a charge's images, as the mean over the cell's converged structures at that charge. The level is the Fermi level at which the lowest forms that were found at the two charges tie, wherever they lie in the cell. It's counted from that edge, so one in the gap is negative. Lengths, charges and harmonic wavenumbers are r²SCAN's. A metal counts as bonded to O and to H within 2.65 and 2.45 Å for In, 2.75 and 2.45 Å for Hf and 2.5 and 2.25 Å for Zn. A bond to O is broken or made if it passes that by 0.15 Å on both sides.", "film's_making": "The film is modelled by 6 cubic and periodic cells of 145 atoms, with no surface and no hydrogen of their own. They're fully oxidised (In at +3, Hf at +4, Zn at +2), so no cation dopes them, and they have no carriers. A learned potential cooled each from a melt, at 30 K/ps from 1,900 to 700 K, at no pressure. Its cations began mixed at random, and cells so small can't show whether they would separate. 1 more of this film's cells was dropped for beginning to crystallise. r²SCAN relaxed the cells to zero pressure, though a cube keeps a shear stress, mostly of 1 to 2 GPa, and aged them: it put a vacancy (neutral, and +2) or a proton at each O, or a hydride beside each metal atom, relaxed, undid that and relaxed again, and kept forms that were over 0.04 eV lower with no O–O or metal–metal bond. A wider search can still find lower ones. A sputtered or ALD film isn't made so, and its structure may differ.", "known_errors": "The following tests are of the same methods in amorphous In–Ga–Zn oxides, and not in this film. In six cells of different compositions, r²SCAN's search for the proton went on with more starts at every O and about 70% more hops, which lowered the lowest site in one, by 0.06 eV. An anneal by a learned potential, of 32 ps at up to 900 K, then led to a deeper site in two, by 0.12 and 0.18 eV (9 and 15% of the long-range barrier), or in all six, by up to 0.5, if changes that span the cell count. None of those cells was of lowered density. Some of a site's depth in a hybrid may be a gain of the film's that r²SCAN lacks. The remaining tests were of defects at single sites in such films. Forms in five compositions were relaxed again in cells eight times as large, in r²SCAN at the lower cutoff and with no new search. Some bare vacancies then gave their electrons to the band, and fell by 0.4 to 1.5 eV (30% of r²SCAN's gap or more), so the small cell can hold forms that a film wouldn't. They were all three neutral ones whose filled level lay within 0.3 eV of the conduction edge, three of 13 from there to 0.7, and seven of nine at +1 within 0.6, but none of 13 deeper forms. With electrons kept at the defect, 39 levels moved by 0.05 eV (root mean square; 4% of that gap), and 81 formation energies by 0.06, but 20 others, in which more than five atoms move over 0.5 Å, by 0.18 (15%). At the same structures, 16 r²SCAN levels differed in VASP by 0.04 eV, and 40 formation energies by 0.07 (root mean squares; 3 and 5% of the gap). From each method's conduction edge, 29 levels lay on average 0.57 eV higher in r²SCAN than in the RPA with G₀W₀'s edge, and 0.40 higher in HSE06 (19 and 14% of G₀W₀'s gap). DD-PBE0's and HISS's differed from the RPA's by 2 and 5% of it (root mean squares), though their gaps are 17% wider. Those tests were made before the hydroxyl was searched at −1. With about twice the starts its energy stayed within 0.05 eV at 17 of 24 sites, fell at six, by up to 0.3 eV (about 25% of r²SCAN's gap), and rose at one, by 0.4. A site then also starts from the whole cell's other minima, which lowered about one in eight, by a median of 0.3 eV and up to 1.2. Others may be missed by as much. In cells eight times as large, 20 forms with two electrons trapped beside one H were relaxed again too. Five of the nine whose filled level lay over r²SCAN's conduction edge or within 0.3 eV of it gave them to the band, but none of 11 deeper ones. With their electrons kept, their levels moved by 0.05 eV (root mean square; 3% of r²SCAN's gap). With the hydroxyl, 13 r²SCAN levels differed in VASP by 0.02 eV (2% of the gap), and 11 lay on average 0.57 eV over the RPA's, HSE06's 0.36 over, DD-PBE0's 0.04 under and HISS's 0.06 over (19, 12, 1 and 2% of G₀W₀'s gap). The correction for images puts its whole charge at the H, which by a model of two point charges lowers its level by about 0.02 eV.", "lab_check": "Nothing that this method gives for defects in this film has been checked against measurements. Against six measured amorphous oxides with Sn or Mg, HSE06's gaps were on average 31% too narrow, and HISS's and DD-PBE0's 12 and 15% off (root mean squares). What follows is of the same method in oxides of In, Ga and Zn alone. We found no measured thermodynamic level or formation energy of this defect in an amorphous film, so those and their trends with composition are unchecked. r²SCAN and HSE06 make H a shallow donor in crystalline ZnO, In₂O₃ and β-Ga₂O₃, as H or muonium is observed to be, while DD-PBE0 and HISS put its (+1/−1) level 0.3 eV under β-Ga₂O₃'s conduction edge. In dense amorphous InGaZnO₄ each method makes the lowest H⁺ stabler than the lowest H⁻ up to the conduction edge, in all eight cells, and in HSE06 no neutral atom was stable at any of 58 sites, as measured carriers and muons imply. A hydroxyl beside two trapped electrons, which was searched after that check, is stabler than the cell's lowest H⁺ at the edge in one of them in DD-PBE0 and HISS, and in none in r²SCAN or HSE06. With no bar set, H⁻'s filled level there (at the 50 or so sites where it stood out from the valence band) was on average 27% shallower in HSE06 than a measured state that grows with H but may be OH's, and 3 to 6% deeper in HISS and DD-PBE0. Five of hydrogen's harmonic wavenumbers in crystalline ZnO and In₂O₃ were 5.3% from measured ones in r²SCAN (root mean square, with the stretches' anharmonicity taken out), which just misses our bar of 5%. HSE06's gap of amorphous InGaZnO₄ is 21% under measured ones, and DD-PBE0's and HISS's are 8 to 9% over.", "cell": {"name": "cell 6", "atoms": "In30 Hf10 Zn20 O85", "side_Å": 12.23, "film's_density_g/cm³": 7.16, "defects_per_cm³": "5e+20"}, "table_in_r²SCAN": {"columns": "the O and its metals; and at its lowest minimum, H's distances to that O and to the next in Å, the furthest move of an atom of the film in Å, and the energy. Energies are in eV, over the table's lowest.", "rows": ["60 InHfZn2 1.021 1.46 1.2 1.75", "61 Hf2Zn2 0.988 1.74 0.7 1.46", "62 InHf2Zn 1.028 1.59 0.5 1.56", "63 In2HfZn 0.994 1.82 0.7 1.15", "64 In3Zn 0.988 1.70 1.1 0.93", "65 In3Zn 0.983 2.01 0.9 1.16", "66 In2Zn2 1.051 1.47 0.5 1.67", "67 In2Zn 0.979 1.96 0.4 1.25", "68 In3Zn 1.059 1.43 0.7 1.22", "69 HfZn2 0.991 1.71 0.8 0.65", "70 In4 1.023 1.59 0.3 2.30", "71 In2Zn 0.973 2.30 0.6 0.77", "72 In2Zn2 1.013 1.57 0.4 1.51", "73 InZn3 0.995 1.63 1.4 1.34", "74 In2Zn2 0.973 2.35 0.7 1.25", "75 In3Hf 0.997 1.54 0.5 1.30", "76 In2Zn2 1.033 1.48 0.7 1.05", "77 In3Zn 1.019 1.49 1.0 0.74", "78 In4 0.999 1.66 0.7 1.87", "79 InHf3 0.993 1.68 0.4 1.25", "80 In2HfZn 0.981 2.00 0.3 1.45", "81 In3Zn 1.016 1.59 1.1 0.54", "82 In3Zn 0.989 1.88 1.7 0.69", "83 Hf2Zn 1.007 1.75 0.8 1.44", "84 In2HfZn 1.009 1.59 0.9 1.08", "85 In2Zn2 1.022 1.56 0.7 1.24", "86 In4 0.987 2.01 1.3 1.71", "87 In3 0.995 1.79 0.9 0.90", "88 In3Zn 1.036 1.55 1.0 1.38", "89 InHfZn 0.973 2.38 0.3 1.23", "90 In2Zn 0.969 2.50 1.3 0.65", "91 InHf2 0.972 1.99 0.3 1.15", "92 HfZn2 0.986 1.77 1.3 1.02", "93 In2Hf 0.998 1.67 1.3 0.87", "94 InHfZn 0.977 1.75 0.8 0.64", "95 In3Hf 0.984 1.94 0.5 1.51", "96 In3Zn 1.034 1.46 0.9 1.01", "97 In2Zn2 1.010 1.55 0.6 1.14", "98 Hf2Zn2 0.980 2.00 0.5 1.12", "99 In4 1.000 1.60 0.9 1.61", "100 Hf2Zn 1.040 1.50 0.2 0.46", "101 In3Zn 1.007 1.62 1.1 0.47", "102 In3 0.978 2.17 0.6 0.75", "103 InHfZn 0.969 2.44 0.9 1.07", "104 In2Zn 0.988 1.83 0.7 0.69", "105 InHf2 0.985 1.76 0.7 1.01", "106 In2HfZn 0.973 2.34 1.6 1.23", "107 InHfZn 0.969 2.16 0.8 0.94", "108 InHf2 0.982 1.96 0.4 1.44", "109 Zn4 0.984 1.73 0.9 1.28", "110 In2Hf 1.000 1.89 0.6 1.22", "111 InHfZn2 0.976 1.83 0.4 1.26", "112 In2Zn2 0.971 1.99 0.7 1.03", "113 In2Hf 0.971 1.97 2.7 0.51", "114 In2Zn2 0.985 1.83 1.5 0.87", "115 In4 1.016 1.54 0.9 0.61", "116 In2HfZn 1.025 1.64 0.7 1.79", "117 InHfZn 0.966 2.27 0.2 0.00", "118 In3 0.969 2.56 0.2 1.59", "119 InZn3 0.976 1.94 0.5 1.01", "120 InHf2Zn 1.001 1.62 0.4 1.54", "121 InHfZn2 1.005 1.61 0.7 1.27", "122 In3Zn 0.987 1.81 0.6 0.99", "124 In4 0.975 2.04 0.5 1.98", "125 In2Hf 1.025 1.66 0.6 1.76", "126 In4 0.991 1.76 0.3 1.29", "127 In2Hf 1.048 1.46 1.0 0.73", "129 HfZn3 0.978 2.24 0.8 1.55", "130 InHfZn2 0.971 2.26 0.7 1.94", "131 In2HfZn 0.973 2.10 0.3 0.88", "132 In3Hf 1.054 1.51 0.8 1.45", "133 Hf3 0.999 1.68 0.3 1.91", "134 In2Hf2 0.975 2.19 0.4 2.41", "135 In3Zn 1.046 1.50 0.7 0.95", "136 In2HfZn 0.975 1.95 0.8 0.83", "137 In4 1.021 1.58 0.4 1.64", "138 In2Hf2Zn 0.993 1.60 0.6 1.27", "139 InHf2Zn 0.993 1.82 1.6 0.73", "140 In3Hf 0.973 2.25 0.3 1.37", "141 InZn3 1.017 1.59 0.9 1.45", "142 In2HfZn 0.980 1.95 0.9 1.11", "143 In3 0.980 1.83 0.6 1.16", "144 InHfZn2 0.966 2.12 0.4 1.21"], "mean_eV": 1.2, "standard_deviation_eV": 0.43, "mean_by_metals_eV": {"InHfZn": "0.78 at 5 sites", "In2Zn": "0.84 at 4 sites", "In3Zn": "0.92 at 11 sites", "In2Hf": "1.02 at 5 sites", "In3": "1.10 at 4 sites", "In2HfZn": "1.19 at 8 sites", "InHf2": "1.20 at 3 sites", "In2Zn2": "1.22 at 8 sites", "InZn3": "1.26 at 3 sites", "InHf2Zn": "1.28 at 3 sites", "In3Hf": "1.40 at 4 sites", "InHfZn2": "1.49 at 5 sites", "In4": "1.63 at 8 sites"}}, "O_on_which_no_minimum_was_kept": {"InHfZn": 1, "In2Hf2": 1}, "cell's_gap_eV": {"r²SCAN": 1.26, "HSE06": 2.25, "DD-PBE0": 2.96, "HISS": 3.13, "HSE06, relaxed": 2.32}, "lowest_at_charge_+1": [{"site": "O 117 (InHfZn)", "its_metals_in_the_perfect_film_(and_how_many_O_each_has)": "Zn at 1.95 Å (5 O), In at 2.07 Å (6 O), Hf at 2.21 Å (7 O)", "hydrogen_is": "a hydroxyl", "hydrogen": [{"nearest_O_Å": 0.966, "next_O_Å": 2.27, "between_those_O_Å": 2.74, "nearest_O's_metals": "Zn at 2.05 Å (5 O), In at 2.16 Å (6 O), Hf at 2.52 Å (7 O)", "Bader_charge_e": 0.57}], "H's_wavenumbers_cm⁻¹": [3740, 863, 744], "film's_change": {"furthest_move": "Zn by 0.24 Å", "bonds_made": "1 Zn–O"}, "atoms_within_3.5_Å_xyz": "H 0.00 0.00 0.00; O 0.09 -0.33 -0.90; O -1.21 1.93 -0.04; Zn 2.06 0.08 -1.27; O 0.73 0.58 2.37; O 2.30 -1.07 0.33; In -1.03 1.04 -2.15; O 0.06 -2.51 0.99; Zn -0.91 1.73 1.90; O 2.05 2.00 -0.21; Zn 0.66 -1.41 2.48; Hf 1.00 -2.68 -0.75; In -3.05 -0.18 0.04; In 2.65 0.86 1.42; O -2.48 0.03 2.06; In 0.40 3.41 -0.32; O -2.81 -0.02 -2.04", "formation_energy_eV": {"r²SCAN": -1.39, "HSE06": -1.24, "DD-PBE0": -0.93, "HISS": -0.96, "HSE06, relaxed": -1.21}}, {"site": "O 117 (InHfZn)", "its_metals_in_the_perfect_film_(and_how_many_O_each_has)": "Zn at 1.95 Å (5 O), In at 2.07 Å (6 O), Hf at 2.21 Å (7 O)", "hydrogen_is": "a hydroxyl", "hydrogen": [{"nearest_O_Å": 0.966, "next_O_Å": 2.37, "between_those_O_Å": 2.8, "nearest_O's_metals": "In at 2.21 Å (6 O), Hf at 2.42 Å (7 O), In at 2.58 Å (6 O)", "Bader_charge_e": 0.56}], "H's_wavenumbers_cm⁻¹": [3739, 840, 725], "film's_change": {"furthest_move": "O by 0.62 Å", "move_over_0.5_Å": "1 O and 1 Zn", "bonds_broken": "1 Zn–O", "bonds_made": "2 Zn–O"}, "atoms_within_3.5_Å_xyz": "H 0.00 0.00 0.00; O -0.38 -0.46 -0.76; O 2.21 -0.85 0.23; O -1.10 2.11 -0.18; O 0.74 0.73 2.31; In -0.91 1.13 -2.20; Zn -0.87 1.88 1.77; O 0.26 -2.57 0.98; Zn 0.72 -1.28 2.37; Hf 0.97 -2.47 -0.88; In -2.85 -0.10 -0.12; Zn 2.59 0.25 -1.28; O 2.14 2.14 -0.33; O -2.39 0.19 1.92; In 2.63 1.09 1.40; O 1.90 -1.56 -2.46", "formation_energy_eV": {"r²SCAN": -1.25, "HSE06": -1.08, "DD-PBE0": -0.76, "HISS": -0.78, "HSE06, relaxed": -1.21}, "notes": ["Converging it again in HSE06 moved an atom by 0.7 Å, to the same structure as another site, so the two count once in relaxed HSE06."]}], "lowest_H⁻_at_charge_−1,_from_150_starts": [{"hydrogen_is": "H on metal", "hydrogen": [{"nearest_O_Å": 2.663, "its_metals": "In at 1.76 Å (4 O), Hf at 2.35 Å (6 O)", "Bader_charge_e": -0.42}], "H's_wavenumbers_cm⁻¹": [1646, 716, 619], "film's_change": {"furthest_move": "O by 1.83 Å", "move_over_0.5_Å": "1 O and 1 In", "bonds_broken": "1 Hf–O", "bonds_made": "1 Hf–O"}, "atoms_within_3.5_Å_xyz": "H 0.00 0.00 0.00; In -0.98 1.12 -0.94; Hf -0.19 -2.34 0.05; O -0.29 -1.72 -2.01; O 1.10 -1.88 1.60; O -2.73 0.58 0.09; O 1.88 -1.94 -0.77; O 2.18 1.08 1.41; Zn 2.64 -1.00 0.80; O 1.16 2.51 -1.03; O -0.66 -0.18 2.92; Zn 1.13 0.49 2.89; In -2.06 1.13 2.12; O 1.71 0.50 -2.81; O -0.58 2.88 1.67; O -1.42 -2.50 1.79; In 1.41 3.00 1.02", "formation_energy_eV": {"r²SCAN": 0.57, "HSE06": 0.37, "DD-PBE0": 0.04, "HISS": -0.08, "HSE06, relaxed": 0.33}}, {"hydrogen_is": "H on metal", "hydrogen": [{"nearest_O_Å": 2.543, "its_metals": "Zn at 1.69 Å (4 O), In at 1.93 Å (5 O), In at 2.38 Å (5 O)", "Bader_charge_e": -0.47}], "H's_wavenumbers_cm⁻¹": [1529, 928, 782], "film's_change": {"furthest_move": "O by 0.35 Å"}, "atoms_within_3.5_Å_xyz": "H 0.00 0.00 0.00; Zn 0.36 -0.95 -1.35; In -1.03 -0.16 1.63; In -0.71 2.06 -0.96; O -1.30 1.95 0.98; O -1.13 0.40 -2.29; O 0.19 -2.03 1.66; O 2.30 -1.10 -0.65; O 1.57 1.79 -1.25; O 1.94 0.74 1.81; O -2.74 -0.75 0.56; O -0.96 -2.41 -1.35; In 2.18 -1.32 1.43; In -2.64 -1.04 -1.53; Zn 2.29 2.28 0.59", "formation_energy_eV": {"r²SCAN": 0.67, "HSE06": 0.62, "DD-PBE0": 0.29, "HISS": 0.33, "HSE06, relaxed": 0.59}}], "level_(+1/−1)_with_H⁻_alone_at_−1,_from_the_conduction_edge_eV": {"r²SCAN": 0.98, "HSE06": 0.81, "DD-PBE0": 0.48, "HISS": 0.44, "HSE06, relaxed": 0.77}, "methods_agree_on_its_sign": true, "lowest_hydroxyls_beside_two_trapped_electrons_at_charge_−1,_from_279_starts": [{"hydrogen_is": "a hydroxyl", "hydrogen": [{"nearest_O_Å": 0.963, "next_O_Å": 2.36, "between_those_O_Å": 2.71, "nearest_O's_metals": "In at 2.21 Å (7 O), Hf at 2.27 Å (7 O)", "Bader_charge_e": 0.55}], "trapped_electrons": {"of_the_highest_filled_level": "In with 3 O has 25% (and gains 0.81 e), Zn with 3 O has 15% (and gains 0.32 e)", "closest_of_those_metals": "In–Zn at 2.50 Å, against 3.28 in the perfect film"}, "H's_wavenumbers_cm⁻¹": [3788, 867, 555], "film's_change": {"furthest_move": "O by 2.84 Å", "move_over_0.5_Å": "4 O, 2 In, 1 Zn and 1 Hf", "bonds_broken": "2 In–O, 3 Hf–O and 4 Zn–O", "bonds_made": "2 In–O, 3 Hf–O and 5 Zn–O"}, "atoms_within_3.5_Å_xyz": "H 0.00 0.00 0.00; O -0.31 -0.53 -0.74; O 2.15 -0.91 0.34; O -1.42 1.90 0.01; In -1.34 0.86 -2.12; O 0.50 0.60 2.53; Hf 0.79 -2.52 -0.71; O 0.02 -2.62 1.15; Zn -1.11 1.77 1.96; O 2.02 2.04 -0.10; Zn 2.66 0.24 -1.11; Zn 0.47 -1.39 2.58; In 2.38 0.97 1.66; In -3.20 -0.19 0.17; In 0.22 3.35 -0.34; O -2.71 0.09 2.16; O -2.95 -0.43 -1.83", "formation_energy_eV": {"r²SCAN": -0.61, "HSE06": -0.83, "DD-PBE0": -1.16, "HISS": -1.15, "HSE06, relaxed": -0.88}, "notes": ["The film doesn't go back once this form is undone, but in r²SCAN stays 1.22 eV over where it began, which could hide a gain of its own."]}], "that_level_with_the_lower_of_H⁻_and_a_hydroxyl_beside_two_trapped_electrons_eV": {"r²SCAN": 0.39, "HSE06": 0.21, "DD-PBE0": -0.11, "HISS": -0.09, "HSE06, relaxed": 0.17}, "methods_agree_on_that_one's_sign": false, "notes": ["The defect was undone at 52 minima of charge +1, and gains of up to 0.78 eV were added back at 5 of all 317."], "run_times": ["rough r²SCAN relaxations of a search, in our DFT code, 145 runs (145 to 146 atoms): 105 to 3,297 s each on 4 vCPUs (AMD EPYC, Intel Xeon).", "r²SCAN single points at the search's sites, with the search for lower states, in our DFT code, 4 runs (146 atoms): 60 to 133 s each on one H100.", "r²SCAN relaxation and single point, in our DFT code, 9 runs (145 to 146 atoms): 211 to 644 s each on 8 vCPUs (AMD EPYC, Intel Xeon).", "single points in HSE06, DD-PBE0, HISS, with the search for lower states, in our DFT code, 22 runs (145 to 146 atoms): 42 to 73 s each on one H100.", "HSE06 relaxation and single point, in our DFT code, 8 runs (145 to 146 atoms): 22 to 36 s each on one H100.", "single points in r²SCAN, HSE06, DD-PBE0, HISS, with the search for lower states, in our DFT code (145 atoms): 132 s on one H100.", "single points in HSE06, with the search for lower states, in our DFT code (145 atoms): 41 s on one H100.", "the whole cell's rough r²SCAN force constants, by finite differences, in our DFT code, 18 runs (146 atoms): 112 to 168 s each on one H100.", "r²SCAN saddle search and single point, in our DFT code, 14 runs (146 atoms): 232 to 838 s each on 8 vCPUs (AMD EPYC, Intel Xeon).", "HSE06 saddle search and single point, in our DFT code, 14 runs (146 atoms): 28 to 84 s each on one H100.", "the molecule H₂ in each method, in our DFT code (2 atoms): 128 s on 8 vCPUs (AMD EPYC).", "r²SCAN force constants by finite differences, in our DFT code, 7 runs (146 atoms): 135 to 628 s each on 8 vCPUs (AMD EPYC, Intel Xeon)."]}